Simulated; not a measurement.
{"formula": "KNaTiO3", "space_group": "C2/c", "property": "band gap", "method": {"name": "HSE06, without phonons or spin–orbit coupling, but for the values that name the coupling", "program": "dft"}, "notes": ["Coordinates of k are in the reciprocal axes of the conventional cell."], "structure": {"cell": {"a": 5.763, "b": 10.953, "c": 5.457, "beta": 97.42}, "sites": [["K", "4e", 0, 0.237, 0.25], ["Na", "4e", 0, 0.9227, 0.25], ["Ti", "4e", 0, 0.5532, 0.25], ["O", "4e", 0, 0.7142, 0.25], ["O", "8f", 0.215, 0.4755, 0.4959]], "relaxed_in": "r²SCAN", "starting_structure": "a calculated one from the Materials Project"}, "values": {"band_gap_eV": 5.44, "gap_type": "indirect, but nearly direct", "valence_top_at": "zone-boundary point k = (0, 1, 0)", "conduction_bottom_at": "Γ", "least_direct_gap_eV": 5.46, "least_direct_gap_at": "Γ", "band_gap_with_spin_orbit_eV": 5.44}, "ground_state": {"method": "r²SCAN", "program": "dft", "energy_above_hull_meV_per_atom": 0, "band_gap_eV": 4.14, "magnetic_order": "none"}, "notes_on_the_results": {"notes": ["Spin–orbit coupling doesn't change the gap in r²SCAN on this structure, and so is taken not to change HSE06's."], "on_the_method": {"known_error": "In our tests on 35 oxides of early transition metals to which it gave over 4 eV, HSE06's gap was always wider than the measured one, mostly an edge of absorption, by 1.0 eV on average."}}, "run_times": {"this_property": ["HSE06 single point with band energies (12 atoms, 32 k-points, bands at 5 k-points): 12 s on 16 vCPUs (AMD EPYC).", "r²SCAN+SOC single point with band energies (12 atoms, 64 k-points, with a search for the band edges over many further k-points): 9 s on 16 vCPUs (AMD EPYC).", "Together these used 5.6 vCPU-minutes.", "Of these, the runs added for a study of the band edges with spin–orbit coupling (methods run: r²SCAN+SOC) used 2.4 vCPU-minutes.", "A calculation may also rest on runs that weren't added for it."]}}